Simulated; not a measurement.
{"formula": "Sc2O3", "space_group": "Ia-3", "property": "an insulator's gap by GW with its levels iterated, and r²SCAN's screening held", "method": {"name": "evGW₀, starting from the crystal as relaxed in r²SCAN", "program": "VASP 6.6.1; our DFT code", "as_run": ["evGW₀, by VASP on top of our DFT code's G₀W₀, on the structure that r²SCAN relaxed in our DFT code, without spin–orbit coupling or phonons. The levels in G are iterated, while the orbitals and the screening stay r²SCAN's."], "by_quantity": ["band gap, least direct gap: evGW₀"], "in_general": "The quasiparticle levels are put back into the Green's function until they reproduce themselves, while the orbitals and the screening stay r²SCAN's. That suits s and p semiconductors, and fails where r²SCAN's bands are poor. Spin–orbit coupling and phonons are left out. On nine simple solids it missed measured gaps, with phonons' effect removed, by 0.1 eV on average and 0.4 at worst. Our DFT code calculates the first step and VASP the further cycles. Our own scripts extrapolate the first step in plane waves and k-points, add the cycles' change, and interpolate onto denser bands."}, "notes": ["evGW₀, by VASP on top of our DFT code's G₀W₀, on the structure that r²SCAN relaxed in our DFT code, without spin–orbit coupling or phonons. The levels in G are iterated, while the orbitals and the screening stay r²SCAN's.", "Convergence: the first step is our DFT code's, extrapolated in its k-mesh and basis, with a remainder that is fitted to higher cutoffs in small cells. What the cycles add to it is VASP's, on 2 k-points with the screening cut off at 100 eV. The numerical error is about ±0.12 eV, its largest part from the cycles' k-mesh."], "caution": "Some of these results are doubtful; see the notes after them.", "structure": {"cell": {"a": 9.836}, "sites": [["Sc", "8a", 0, 0, 0], ["Sc", "24d", 0.2859, 0, 0.25], ["O", "48e", 0.0955, 0.1415, 0.6311]], "relaxed_in": "r²SCAN", "starting_structure": "a measured one from the Crystallography Open Database"}, "values": {"band_gap_by_evGW₀_in_eV": 6.95, "least_direct_gap_by_evGW₀_in_eV": 6.95}, "notes_on_the_results": {"notes": ["Band gap by evGW₀: 6.95 eV, direct, at Γ. Other k-points, in another valley or along a flat band, lie so near an edge in energy that whether the gap is direct is too close to tell.", "Between the two edge states r²SCAN gives a gap of 4.44 eV, one step of GW from it gives 6.51 and evGW₀ gives 6.95.", "One step keeps only the share Z of the correction, 0.77 at the top and 0.80 at the bottom, and iterating the levels restores part of the rest."], "on_the_method": {"caveats": ["The numerical error is about ±0.12 eV, its largest part from the cycles' k-mesh."], "uncertainty_of_the_calculation": {"band gap": "0.12 eV"}}}, "run_times": {"this_calculation": ["Our DFT code, G₀W₀@r²SCAN quasiparticle energies with their ground state, 3 runs (40 atoms): from 3.5 min (1 k-point, 2,450 bands, 165 eV screening cutoff) to 14 min (16 k-points, 1,240 bands, 100 eV screening cutoff) on 16 vCPUs, summing to 29 min.", "Our DFT code, G₀W₀@r²SCAN quasiparticle energies with their ground state, 2 runs (40 atoms, 1 k-point): 1.7 min (1,240 bands, 100 eV screening cutoff) and 3.6 min (1,322 bands, 105 eV screening cutoff) on 4 vCPUs (AMD EPYC).", "Our DFT code, G₀W₀@r²SCAN quasiparticle energies with their ground state (40 atoms, 1 k-point, 4,689 bands, 260 eV screening cutoff): 7.9 min on 60 vCPUs (AMD EPYC).", "Our DFT code, r²SCAN single point with band energies (40 atoms, 3×3×3 k-mesh, bands at 1 k-point): 9 s on 4 vCPUs (AMD EPYC)."]}}